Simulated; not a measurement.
{"series": "Selective deposition: Ru(EtCp)(NC₄H₄) [(ethylcyclopentadienyl)(pyrrolyl)ruthenium] on each surface", "what_changes": "the surface", "about": "These values are gathered from the members' own records, and the series may have further members that aren't given here. A pair of members is compared in the methods that have both. The methods disagree on it if two put it in opposite orders, each by more than any stated margin, and it's otherwise too close to tell if one is within that margin. Signs are counted likewise. A percentage is null where the mean size is within the margin. Agreement between methods doesn't show that they're right.", "quantities": [{"quantity": "the whole molecule's adsorption energy, in eV", "methods_and_checks": ["Plane-wave PAW DFT on slabs in the DFT code. Learned potentials proposed the structures, r²SCAN+rVV10 converged them, and any other method is a single point on those. Energies have no zero-point terms. The fastest of the searched reactions is taken for each member, by transition-state theory at 250 °C and 10 Pa, so its sort can change along the series. No rate can exceed the gas's collisions with a site. A star marks what is bound to the surface, and an amorphous face is one small patch, whose sites may not be typical. A product can fall back until its by-product leaves, or until a further step uses it up, which is assumed to take a second. An H atom that splits off an arriving molecule on a metal is assumed not to return. This method's transition states missed our check against measurements: r²SCAN+rVV10 put 18 of 19, mostly of small molecules on silicon and metals, lower against the gas than experiments do, and was off by 0.38 eV on average (76% of their mean size, or 3.7 decades in a rate at 250 °C), and rev-vdW-DF2 by 0.30 eV (59%). A second check judged r²SCAN+rVV10's mean errors by pass marks that we fixed beforehand. Its measurements are mostly of small molecules, and its desorptions mostly of weakly bound ones, near 200 K. The 55 free-energy barriers to desorption from metals were 22% off, mostly too high, which passes, but is no better than guessing one value for all (rev-vdW-DF2 was 30% off, mostly too low, and misses). Without Au and Ag r²SCAN+rVV10's error is 32%, which would miss. The 31 on bare oxides and graphite were 18% off, which passes (rev-vdW-DF2 was 29% off, and misses). The 20 prefactors of desorption were 1.5 decades off, mostly too high, which only just passes, but is no better than guessing one value for all. The 16 free-energy barriers to a first reaction on metals were 26% off, mostly too low, which misses (rev-vdW-DF2 was 26% off, mostly too low, and misses). The 14 free-energy barriers to a layer's decomposition on metals were 51% off, mostly too high, which misses, and is no better than guessing one value for all (rev-vdW-DF2 was 50% off, and misses). The worst was four times too high, in a perfect layer that left its fragments no free site, and 3 more layers gave no value. The 10 chances that a precursor reacts at a collision were 4.2 decades off, too high in 8, which misses, and is no better than guessing one value for all (rev-vdW-DF2 was 4.0 decades off, too high in 8, and misses). About half of those references are our estimates from the dose that saturates a face, whereas the calculation is for its best site. The 12 chances that H₂ or CH₄ reacts at a collision with a metal were 1.6 decades off, too high in 12, which passes (rev-vdW-DF2 was 1.0 decades off, too high in 10, and passes). The 43 full layers' densities were 27% off, which misses. On metals the outcome was right for 42 of 43 molecules that react on heating, and 18 of 27 that leave whole, which misses. Another 5 of its slowest cases hadn't ended. No rate was checked for a precursor of Mo, Ru or Hf, on a native oxide, or for any precursor on a layer. These are calculated steps on ideal slabs, and no forecast of whether or where a film grows, even where the methods agree. A rule that we built on such steps called 22 of 50 published cases of selective deposition rightly (44%), where always saying “no selectivity” gets 25."], "members": [{"member": "AlN(0001), with NH₂ on three in four of the top Al atoms and NH₃ on the rest", "r²SCAN+rVV10": -0.8, "rev-vdW-DF2": -0.71, "optB88-vdW": -0.96, "ωB97M-V": -0.89}, {"member": "Cu₂O(100) with 5.6 bridging OH per nm² (a model of copper's native oxide)", "r²SCAN+rVV10": -1.17, "rev-vdW-DF2": -0.97, "optB88-vdW": -1.22}, {"member": "a disordered RuO₂ layer on Ru(0001), with 3.8 OH per nm² (a model of ruthenium's native oxide)", "r²SCAN+rVV10": -2.25, "rev-vdW-DF2": -1.92, "optB88-vdW": -2.22}, {"member": "amorphous Al₂O₃ with 7.2 OH per nm²", "r²SCAN+rVV10": -1.97, "rev-vdW-DF2": -1.84, "optB88-vdW": -2.18, "HSE06-D3(BJ)": -2.07, "ωB97M-V": -2.09}, {"member": "amorphous HfO₂ with 6.7 OH per nm²", "r²SCAN+rVV10": -1.89, "rev-vdW-DF2": -1.61, "optB88-vdW": -1.96, "HSE06-D3(BJ)": -2.12, "ωB97M-V": -2.03}, {"member": "amorphous SiO₂ with 4.1 OH per nm²", "r²SCAN+rVV10": -1.49, "rev-vdW-DF2": -1.44, "optB88-vdW": -1.76, "HSE06-D3(BJ)": -1.63, "ωB97M-V": -1.49}, {"member": "amorphous Si₃N₄ with 4.3 NH₂ and 4.3 NH per nm²", "r²SCAN+rVV10": -0.95, "rev-vdW-DF2": -0.86, "optB88-vdW": -1.13, "HSE06-D3(BJ)": -1.05, "ωB97M-V": -1.06}, {"member": "amorphous Ta₂O₅ with 4.7 OH per nm²", "r²SCAN+rVV10": -1.96, "rev-vdW-DF2": -1.77, "optB88-vdW": -2.13, "HSE06-D3(BJ)": -2.18, "ωB97M-V": -2.09}, {"member": "amorphous TiO₂ with 4.1 OH per nm²", "r²SCAN+rVV10": -1.77, "rev-vdW-DF2": -1.54, "optB88-vdW": -1.85, "HSE06-D3(BJ)": -1.91, "ωB97M-V": -1.83}, {"member": "bare Co(0001)", "note": "The bound molecule comes within 2.3 Å of its periodic image, so its energy includes that contact. The bound molecule has a bond far longer than in the gas (Ru–C, by 97%), so it's only loosely called whole. Its binding, and the barriers that count from it, are those of a molecule that has already opened or partly come apart.", "r²SCAN+rVV10": -2.86, "rev-vdW-DF2": -2.74, "optB88-vdW": -2.78}, {"member": "bare Cu(111)", "note": "The bound molecule comes within 3.0 Å of its periodic image, so its energy includes that contact. The lowest pose, at -1.85 eV in r²SCAN+rVV10, has one of the molecule's own bonds open. It isn't taken as the bound molecule, as a reaction's path opens such a bond on its way. That can be easy, and a molecule that settles in that pose is held more firmly, and may face higher barriers, than is given.", "r²SCAN+rVV10": -1.6, "rev-vdW-DF2": -1.3, "optB88-vdW": -1.49}, {"member": "bare TiN(100)", "note": "The lowest pose, at -2.58 eV in r²SCAN+rVV10, has one of the molecule's own bonds open. It isn't taken as the bound molecule, as a reaction's path opens such a bond on its way. That can be easy, and a molecule that settles in that pose is held more firmly, and may face higher barriers, than is given.", "r²SCAN+rVV10": -1.65, "rev-vdW-DF2": -1.42, "optB88-vdW": -1.66}, {"member": "hydroxylated monoclinic ZrO₂(-111), with 4.5 bridging OH per nm²", "r²SCAN+rVV10": -1.67, "rev-vdW-DF2": -1.43, "optB88-vdW": -1.71, "HSE06-D3(BJ)": -1.86, "ωB97M-V": -1.8}]}, {"quantity": "the energy of the fastest reaction's top, from the reactants, in eV"}, {"quantity": "the fastest reaction's barrier from the bound molecule, in eV"}, {"quantity": "the fastest reaction's effective free-energy barrier G at 250 °C and 10 Pa, in eV, such that its rate for a site is (kT/h) exp(−G/kT)"}]}